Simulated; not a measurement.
{"formula": "Cs3HgI3", "space_group": "R-3", "property": "relaxed structure and formation energy", "method": {"name": "r²SCAN+rVV10", "program": "our DFT code"}, "notes": ["A learned potential took the relaxation's first steps, and DFT finished it. No distortion of lower symmetry was looked for, except any that an order of spins or orbitals brings, so the crystal may be unstable against one.", "The values with spin–orbit coupling rest on a further run, with no atom moved. All the others leave it out. In our tests on six compounds, our DFT code and VASP differed by 0.01 eV per atom on average in the coupling's effect on the formation energy.", "The hull is built from a list of measured and predicted phases of these elements, in the same method. Most of those were relaxed by a learned potential and then loosely by DFT, which in a few left the potential's cell as it was.", "The formation energy is relative to bcc Cs, solid Hg and solid I₂.", "Our list of phases has no other structure of this formula, so none was compared.", "The gap in r²SCAN+rVV10 is typically 20 to 30% too narrow, by our tests.", "With spin–orbit coupling a gap in r²SCAN+rVV10 is usually too narrow, so it needn't be nearer the real one than the gap without."], "values": {"formation_energy_eV_per_atom": -1.404, "energy_above_hull_meV_per_atom": 141, "cohesive_energy_eV_per_atom": 2.47, "band_gap_eV": 3.83, "gap_is_direct": false, "least_direct_gap_eV": 3.88, "density_g_per_cm3": 3.89, "volume_Å3_per_atom": 59.74, "magnetic_order": "none", "formation_energy_with_spin_orbit_eV_per_atom": -1.381, "band_gap_with_spin_orbit_eV": 3.59, "least_direct_gap_with_spin_orbit_eV": 3.63, "dimensions_of_bonding": 3, "is_polar": false, "nearest_neighbours_Å": {"Cs–I": 3.74, "Cs–Hg": 4.19}, "neighbours": {"Cs": "5 I at 3.74 to 3.82 Å and 2 Hg at 4.19 and 4.20 Å [CsI₅ trigonal bipyramid]", "Hg": "6 Cs (3 at 4.19 and 3 at 4.20 Å)", "I": "5 Cs at 3.74 to 3.82 Å"}, "lowest_mixture_of_other_formulas": [{"formula": "CsI", "space_group": "Pm-3m", "share_of_atoms": 0.857, "formation_energy_eV_per_atom": -1.802, "structure_is_from": "the Materials Project"}, {"formula": "Hg", "share_of_atoms": 0.143}], "energy_above_that_mixture_meV_per_atom": 141}, "structure": {"cell": {"a": 11.255, "c": 22.871}, "sites": [["Cs", "18f", -0.0007, 0.335, 0.0828], ["Hg", "6c", 0, 0, 0.3335], ["I", "18f", -0.0007, 0.332, 0.9166]], "relaxed_in": "r²SCAN+rVV10", "before_relaxation": {"source": "a calculated one from the Alexandria database", "space_group": "R-3", "cell": {"a": 11.531, "c": 23.347}, "sites": [["Cs", "18f", 0.0003, 0.3327, 0.0837], ["Hg", "6c", 0, 0, 0.3342], ["I", "18f", 0.0004, 0.3346, 0.917]]}}, "notes_on_the_results": {"notes": ["The relaxed crystal is itself among the listed phases, one from Alexandria.", "No moments survive from a start with parallel spins.", "The band gap is indirect, from Γ to the zone-boundary point k = (0, 0, 1.5). The least direct gap lies at the zone-boundary point k = (0, 0, 1.5). Here k is in the reciprocal axes of the conventional cell."], "on_the_method": {"known_error": "On compounds with a large volume per atom in our tests, it missed measured formation enthalpies by 0.06 eV per atom and volumes by 1.7% on average. Its competing phases and elements may have used any of our builds. Put on one zero, their energies agreed within 0.13 meV per atom in nine of ten, but about one magnetic run in fifty ended in another state."}}, "run_times": {"relaxation_and_ground_state": ["The learned potential PET-MAD, first guess at the structure, which DFT may not use (14 atoms): 13 s on 4 vCPUs (AMD EPYC).", "Our DFT code, r²SCAN+rVV10 single point, 2 runs (14 atoms): 11 s (9 k-points) and 23 s (16 k-points, spin-polarised) on 4 vCPUs (Intel Xeon).", "Our DFT code, r²SCAN+rVV10 relaxation, 2 runs (14 atoms): 17 s (16 k-points, 5 steps) and 45 s (4×4×4 k-mesh, 2 steps) on 16 vCPUs (Intel Xeon).", "Our DFT code, r²SCAN+rVV10 single point with band energies (14 atoms, 16 k-points, bands at 14 k-points): 10 s on 16 vCPUs (Intel Xeon).", "Our DFT code, r²SCAN+rVV10 single point with band energies (14 atoms, 16 k-points, bands at 6 k-points): 31 s on 4 vCPUs (Intel Xeon).", "Our DFT code, r²SCAN+rVV10+SOC single point with band energies, 2 runs (14 atoms, 9 k-points): 14 s (bands at 7 k-points) and 23 s (with a search for the band edges over many further k-points) on 16 vCPUs (Intel Xeon).", "Together these used 34 vCPU-minutes."]}}